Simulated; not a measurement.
{"title": "The residual resistivity of Ta (bcc) with B between the sites, 12.0 for each 100 of all its sites", "composition, at.%": {"Ta": 89.3, "B": 10.7}, "the perfect crystal": "Ta (bcc), Im-3m (229)", "series": ["The residual resistivity of Ta (bcc) with B between the sites", "The residual resistivity of Ta (bcc) with defects, about 12 for each 100 of all the crystal's sites", "The residual resistivity of conductors with B between the sites, about 12 for each 100 of all the crystal's sites"], "method": "The Kubo–Greenwood formula, summed by our own script on the levels and velocities of plane-wave PAW DFT in VASP 6.6.1, in r²SCAN, PBEsol and LDA, all on structures that PBEsol relaxed at 520 eV on 2×2×2 k-points. Each method has one self-consistent run on each cell, on 8 other inequivalent k-points, at 400 eV, with a Gaussian smearing of 0.1 eV and the PBE PAW datasets B and Ta. The runs have no spin, and no moments were tried. A periodic cell conducts perfectly by itself, so each one's conductivity, as a mean over directions, was summed with an added scattering rate η of 0.1 to 0.5 eV (a Lorentzian's half width), and fitted to 1/(ρ + aη) + cη. The result is the cells' mean ρ, and the extrapolation is our own. The atoms are at rest, so it leaves out phonons, as well as grain boundaries, surfaces, spin–orbit coupling and localisation beyond the cell.", "structures found by": "Three supercells of different shapes each had 200 Ta sites. In each, 24 B atoms were put at random, but at least 2.45 Å apart, on images of one place. That place is the lowest that the learned potential PET-MAD found for a lone one, by relaxing it from 3 holes and points between neighbours. Each cell was shaken and relaxed on PET-MAD, and PBEsol then relaxed its atoms and its cell. The disorder is frozen in, and wasn't annealed. We didn't calculate whether the crystal would hold so much, or would hold it in this form, so a real film may instead have other defects, clusters or a second phase.", "our tests": "We compared about 680 of our results with about 3 defects for each 100 sites, in PBEsol, with the dilute limit by another method and program, which they needn't match exactly. In hosts with ample carriers, about 530 defects with no spin gave a median of 0.99 times that limit, with four fifths between 0.78 and 1.22 times, and all between 0.3 and 2.5. Another 70 weak scatterers, whose limit is under 5 µΩ·cm, gave 0.8 to 2.3 times, and 34 that were run with spin 0.2 to 1.9. In semimetals and other hosts with few carriers, 46 gave 0.1 to 3.3 times. That leaves out the cases that we call unresolved and ten whose guests lay in another place, and no larger amount was compared. The functionals share these errors, so their spread is no bound on them.", "lab check": "This method narrowly passed its lab check on crystals. r²SCAN (or PBEsol, for three with moments) was off by a factor of 1.32 on average, where our limit for passing is 1.35, against the measured residual resistivities of 21 crystals with 2 to 26% of vacancies or solutes. It gave 0.6 to 1.3 times the measured value, but 3.5 times for one nitride whose perfect crystal is unstable. It put in the right order all ten pairs that differ only in amount, and whose measured values differ by over 20%. None had interstitials or exchanged atoms, and none was of NiAl, TiN, Ru, Mo, Rh or Ir.", "results": {"r²SCAN": {"the residual resistivity, in µΩ·cm": 65.2, "the same from each cell alone, µΩ·cm": [63.9, 68.0, 63.7], "the same from η of 0.2 to 0.6 eV, µΩ·cm": 66.0, "the same for the perfect crystal, which should give zero, µΩ·cm": 0.0, "states at the Fermi level, per eV and atom": 0.91, "the perfect crystal's states there": 1.2}, "PBEsol": {"the residual resistivity, in µΩ·cm": 61.0, "the same from each cell alone, µΩ·cm": [59.7, 63.6, 59.6], "the same from η of 0.2 to 0.6 eV, µΩ·cm": 61.8, "the same for the perfect crystal, which should give zero, µΩ·cm": 0.0, "states at the Fermi level, per eV and atom": 0.97, "the perfect crystal's states there": 1.3}, "LDA": {"the residual resistivity, in µΩ·cm": 59.3, "the same from each cell alone, µΩ·cm": [58.2, 61.8, 57.9], "the same from η of 0.2 to 0.6 eV, µΩ·cm": 60.2, "the same for the perfect crystal, which should give zero, µΩ·cm": 0.0, "states at the Fermi level, per eV and atom": 0.97, "the perfect crystal's states there": 1.3}}, "the methods' range, as % of their mean": 10, "the resistivity over the number of defects for each 100 of all the sites, µΩ·cm": {"r²SCAN": 5.4, "PBEsol": 5.1, "LDA": 4.9}, "each element's rough share of the states at the Fermi level within the atoms' spheres, in r²SCAN, %": {"Ta": 99, "B": 1}, "the relaxed cells, in PBEsol": {"density, g/cm³": 16.2, "the perfect crystal's density, g/cm³": 17.1, "swelling over the perfect crystal with as many sites, % by volume (unsure by 0.5 points or more)": 6.8, "a guest's mean number of host atoms within 1.25 times its distance from the second nearest": {"Ta": 6.0}, "the largest principal strain of any cell against the perfect crystal, at equal volumes, % (unsure by up to 2 points)": 2.3, "rms move of the atoms from their sites, Å": 0.26, "shortest and typical distance from an atom of the first element to the nearest of the second, Å": {"B–B": [2.94, 3.65], "B–Ta": [2.06, 2.11], "Ta–Ta": [2.57, 2.75]}}, "the first cell": {"vectors, Å": [[-3.409, -6.56, -13.437], [3.408, -13.167, 6.741], [-15.227, -1.641, 5.011]], "atoms, Å": [["B", 0.01, -18.04, -5.01], ["B", 1.7, -9.96, 3.24], ["B", -15.36, -9.86, -3.23], ["B", -11.83, -8.2, -6.81], ["B", -11.91, -9.94, 3.38], ["B", -11.59, -18.05, 0.0], ["B", -8.48, -6.51, -0.04], ["B", -10.03, -14.91, -1.91], ["B", -6.58, -14.76, 0.12], ["B", -11.93, -13.02, -3.43], ["B", -11.84, -4.86, -3.36], ["B", -10.11, -13.19, 1.61], ["B", 0.1, -14.82, 3.56], ["B", -0.07, -12.96, -1.72], ["B", -1.74, -14.85, 0.15], ["B", -13.63, -18.11, 3.52], ["B", -6.74, -8.19, 1.73], ["B", -5.02, -9.87, 3.52], ["B", -15.1, -8.26, -6.72], ["B", -10.08, -14.78, -5.18], ["B", -6.68, -14.85, 8.37], ["B", -10.23, -8.1, 6.56], ["B", -1.68, -14.86, -6.76], ["B", -13.62, -3.23, 5.03], ["Ta", -10.08, -19.72, -3.59], ["Ta", -8.33, -18.1, -5.15], ["Ta", -6.66, -16.44, -6.75], ["Ta", -6.61, -19.7, -3.44], ["Ta", -5.04, -18.1, -5.03], ["Ta", -3.38, -16.32, -6.76], ["Ta", -1.69, -14.75, -8.86], ["Ta", -2.12, -18.02, -5.05], ["Ta", -15.25, -14.68, -5.3], ["Ta", -13.61, -12.56, -6.77], ["Ta", -15.23, -18.09, -1.66], ["Ta", -13.64, -16.4, -3.46], ["Ta", -12.21, -14.63, -5.09], ["Ta", -10.11, -13.09, -6.71], ["Ta", -8.42, -11.49, -8.39], ["Ta", -6.78, -9.86, -10.08], ["Ta", -5.16, -8.18, -11.78], ["Ta", -13.08, -19.71, 0.02], ["Ta", -11.81, -18.04, -2.15], ["Ta", -10.01, -16.38, -3.56], ["Ta", -7.93, -14.81, -5.11], ["Ta", -6.66, -13.07, -6.76], ["Ta", -5.1, -11.48, -8.4], ["Ta", -3.54, -9.85, -10.09], ["Ta", -8.38, -18.13, -1.84], ["Ta", -6.57, -16.51, -3.38], ["Ta", -4.96, -14.76, -5.0], ["Ta", -3.31, -13.18, -6.73], ["Ta", -1.84, -11.47, -8.44], ["Ta", -4.99, -18.18, -1.71], ["Ta", -3.46, -16.45, -3.24], ["Ta", -1.7, -14.87, -4.67], ["Ta", 0.18, -16.56, -3.29], ["Ta", -16.89, -9.61, -6.31], ["Ta", -15.34, -8.3, -8.85], ["Ta", -15.4, -11.35, -4.96], ["Ta", -13.45, -9.73, -6.75], ["Ta", -11.77, -8.26, -8.94], ["Ta", -15.36, -14.86, -1.72], ["Ta", -14.08, -13.03, -3.41], ["Ta", -11.68, -11.47, -5.03], ["Ta", -10.16, -9.79, -6.76], ["Ta", -8.46, -8.25, -8.41], ["Ta", -6.83, -6.61, -10.04], ["Ta", -13.38, -16.58, -0.06], ["Ta", -12.18, -14.73, -1.91], ["Ta", -9.79, -13.28, -3.48], ["Ta", -8.36, -11.44, -5.1], ["Ta", -6.84, -9.85, -6.7], ["Ta", -5.24, -8.25, -8.33], ["Ta", -3.72, -6.46, -10.14], ["Ta", -11.84, -18.08, 2.13], ["Ta", -10.12, -16.4, -0.25], ["Ta", -7.9, -14.84, -1.69], ["Ta", -6.58, -13.04, -3.37], ["Ta", -5.09, -11.47, -5.03], ["Ta", -3.55, -9.93, -6.65], ["Ta", -2.26, -8.23, -8.34], ["Ta", -8.58, -18.18, 1.3], ["Ta", -6.62, -16.87, -0.01], ["Ta", -4.98, -14.76, -1.56], ["Ta", -3.41, -13.05, -3.34], ["Ta", -1.82, -11.51, -5.07], ["Ta", -3.34, -16.45, 0.08], ["Ta", -1.55, -14.69, -1.94], ["Ta", 0.11, -13.07, -3.84], ["Ta", -0.05, -16.44, 0.04], ["Ta", -14.9, -8.15, -4.59], ["Ta", -13.54, -6.66, -7.01], ["Ta", -15.42, -11.46, -1.65], ["Ta", -13.22, -9.97, -3.23], ["Ta", -11.8, -8.14, -4.68], ["Ta", -10.18, -6.66, -6.83], ["Ta", -13.51, -13.05, -0.09], ["Ta", -11.79, -11.54, -1.71], ["Ta", -10.08, -9.87, -3.33], ["Ta", -8.51, -8.22, -4.99], ["Ta", -6.86, -6.6, -6.67], ["Ta", -5.17, -4.9, -8.34], ["Ta", -13.57, -16.01, 3.36], ["Ta", -11.75, -14.71, 1.55], ["Ta", -10.05, -13.17, -0.51], ["Ta", -8.36, -11.35, -1.78], ["Ta", -6.78, -9.81, -3.35], ["Ta", -5.2, -8.23, -5.0], ["Ta", -3.63, -6.61, -6.58], ["Ta", -10.1, -16.41, 3.43], ["Ta", -8.38, -14.75, 1.55], ["Ta", -6.67, -12.66, 0.02], ["Ta", -4.99, -11.4, -1.69], ["Ta", -3.44, -9.84, -3.37], ["Ta", -1.81, -8.27, -5.01], ["Ta", -6.78, -16.49, 3.32], ["Ta", -5.05, -14.81, 1.75], ["Ta", -3.35, -13.2, 0.08], ["Ta", -1.74, -11.52, -1.66], ["Ta", -0.11, -9.95, -3.43], ["Ta", -1.72, -14.9, 2.25], ["Ta", -0.16, -13.24, 0.39], ["Ta", 1.58, -14.84, 1.81], ["Ta", -17.05, -7.05, -3.31], ["Ta", -15.25, -8.32, -1.55], ["Ta", -13.45, -6.46, -3.05], ["Ta", -13.6, -9.92, 0.07], ["Ta", -11.89, -8.28, -1.55], ["Ta", -10.23, -6.48, -3.21], ["Ta", -8.46, -5.03, -4.94], ["Ta", -13.57, -13.13, 3.34], ["Ta", -11.76, -11.53, 1.71], ["Ta", -10.2, -9.91, -0.01], ["Ta", -8.51, -8.19, -1.58], ["Ta", -6.83, -6.62, -3.31], ["Ta", -5.22, -5.01, -5.01], ["Ta", -11.9, -14.79, 5.09], ["Ta", -10.11, -13.19, 3.71], ["Ta", -8.55, -11.57, 1.64], ["Ta", -6.72, -9.74, 0.04], ["Ta", -5.01, -8.27, -1.68], ["Ta", -3.44, -6.68, -3.33], ["Ta", -1.77, -5.06, -5.04], ["Ta", -10.42, -16.44, 6.73], ["Ta", -8.39, -14.88, 5.03], ["Ta", -6.74, -13.19, 3.35], ["Ta", -5.0, -11.41, 1.83], ["Ta", -3.33, -9.89, 0.01], ["Ta", -1.73, -8.28, -1.67], ["Ta", -5.01, -14.85, 5.05], ["Ta", -3.43, -13.14, 3.51], ["Ta", -1.82, -11.55, 1.65], ["Ta", -0.08, -9.94, 0.05], ["Ta", -1.59, -14.87, 5.12], ["Ta", -0.02, -12.72, 3.45], ["Ta", -13.51, -13.13, 6.68], ["Ta", -15.39, -4.96, -1.64], ["Ta", -15.34, -8.25, 1.64], ["Ta", -13.67, -6.64, 0.13], ["Ta", -11.99, -4.79, -1.27], ["Ta", -14.02, -9.92, 3.35], ["Ta", -11.97, -8.34, 1.81], ["Ta", -10.6, -6.56, 0.06], ["Ta", -8.48, -4.98, -1.64], ["Ta", -6.84, -3.41, -3.24], ["Ta", -11.93, -11.51, 4.98], ["Ta", -9.82, -9.9, 3.4], ["Ta", -8.85, -8.06, 1.56], ["Ta", -6.38, -6.69, 0.13], ["Ta", -5.06, -5.03, -1.61], ["Ta", -3.4, -3.76, -3.28], ["Ta", -11.96, -14.74, 8.36], ["Ta", -10.13, -13.22, 6.59], ["Ta", -8.25, -11.61, 5.05], ["Ta", -7.07, -9.73, 3.29], ["Ta", -4.62, -8.32, 1.88], ["Ta", -3.3, -6.58, 0.01], ["Ta", -1.68, -5.02, -1.61], ["Ta", -8.79, -14.82, 8.26], ["Ta", -6.66, -13.26, 6.72], ["Ta", -5.06, -11.51, 5.03], ["Ta", -2.96, -9.88, 3.48], ["Ta", -1.65, -8.12, 1.59], ["Ta", -0.04, -6.49, 0.03], ["Ta", -3.3, -13.17, 6.68], ["Ta", -1.74, -11.54, 5.22], ["Ta", -0.35, -9.8, 3.34], ["Ta", 0.01, -13.19, 6.7], ["Ta", 1.74, -11.37, 5.07], ["Ta", -15.44, -5.02, 1.63], ["Ta", -13.67, -6.58, 3.33], ["Ta", -11.97, -4.95, 1.71], ["Ta", -10.07, -3.25, 0.02], ["Ta", -13.56, -9.91, 6.64], ["Ta", -11.86, -8.25, 4.98], ["Ta", -10.23, -6.51, 3.42], ["Ta", -8.41, -4.99, 1.65], ["Ta", -6.65, -3.43, -0.05], ["Ta", -11.44, -11.58, 8.34], ["Ta", -10.06, -10.21, 6.55], ["Ta", -8.5, -8.07, 5.13], ["Ta", -6.7, -6.59, 3.36], ["Ta", -4.92, -4.95, 1.75], ["Ta", -3.32, -3.33, 0.02], ["Ta", -1.72, -1.63, -1.65], ["Ta", -10.18, -13.19, 10.03], ["Ta", -8.38, -11.55, 8.31], ["Ta", -6.72, -9.84, 6.7], ["Ta", -4.99, -8.2, 5.06], ["Ta", -3.26, -6.52, 3.44], ["Ta", -1.65, -4.9, 1.69], ["Ta", 0.02, -3.21, 0.04], ["Ta", -4.99, -14.64, -8.32], ["Ta", 0.01, -6.49, 3.26], ["Ta", -13.77, -3.37, 2.93], ["Ta", -13.58, -6.47, 6.65], ["Ta", -11.99, -4.82, 4.92], ["Ta", -10.16, -3.35, 3.15], ["Ta", -7.97, -1.72, 1.56], ["Ta", -8.38, -4.85, 4.93], ["Ta", -6.59, -3.43, 3.31], ["Ta", -5.01, -1.7, 1.61], ["Ta", 0.02, -19.68, -6.62]]}, "run_times": ["relaxations with the learned potential PET-MAD, and not DFT, 5 runs (55 to 224 atoms): 24 to 104 s each on 4 vCPUs (AMD EPYC).", "PBEsol relaxation, in VASP, 5 runs (200 to 224 atoms): 633 to 7,507 s each on 32 vCPUs (AMD EPYC).", "r²SCAN single point with optical matrix elements, in VASP, 6 runs (200 to 224 atoms): 2,581 to 6,205 s each on 32 vCPUs (AMD EPYC, Intel Xeon).", "PBEsol single point with optical matrix elements, in VASP, 6 runs (200 to 224 atoms): 971 to 3,299 s each on 32 vCPUs (AMD EPYC, Intel Xeon).", "LDA single point with optical matrix elements, in VASP, 6 runs (200 to 224 atoms): 1,399 to 5,889 s each on 32 vCPUs (AMD EPYC, Intel Xeon)."]}